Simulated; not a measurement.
{"formula": "Na14Mg2Te9", "space_group": "P-3", "property": "point defect", "of": {"defect": "Te vacancy", "site": ["Te", "1a", 0, 0, 0]}, "method": {"name": "r²SCAN+rVV10 supercell at one k-point, searched from several starting structures in PBEsol, corrected for its size, and set against HSE06's band edges", "program": "VASP 6.6.1, with our DFT code for the band edges and the permittivity, and pydefect 0.10.1 for the correction", "known_error": "Seven anion vacancies' levels were 0.6 eV from measured ones on average; formation energies were 0.5 eV off for Schottky and Frenkel pairs, nearly all in halides, and a like calculation of neutral oxygen vacancies was 0.8 eV off."}, "notes": ["The remaining notes are on the crystal's structure and ground state.", "The gap in r²SCAN+rVV10 is typically 20 to 30% too narrow, by our tests.", "With spin–orbit coupling a gap in r²SCAN+rVV10 is usually too narrow, so it needn't be nearer the real one than the gap without."], "caution": "Some of these results are doubtful; see the notes after them.", "values": {"host_band_gap_eV": 3.03, "stable_charges": [2, 1, 0], "further_charges_may_be_stable": true, "transition_levels": [{"charges": "+2/+1", "above_valence_band_eV": 1.55, "below_conduction_band_eV": 1.48}, {"charges": "+1/0", "above_valence_band_eV": 2.26, "below_conduction_band_eV": 0.77}], "formation_energy_with_fermi_level_at_valence_band_top_eV": {"+2": -1.68, "+1": -0.13, "0": 2.13}, "formation_energy_with_fermi_level_in_mid_gap_eV": 1.34, "growth_for_these_energies": {"favours_the_defect": "most", "chemical_potentials_from_elements_at_0_K_eV": {"Te": -2.13}, "in_equilibrium_with": ["the phases into which the crystal would decompose, in its place", "elemental Mg", "solid Na₂Te from the Materials Project", "solid Na₆MgTe₄ (structure by analogy)"]}, "opposite_growth": {"chemical_potentials_from_elements_at_0_K_eV": {"Te": -0.09}, "in_equilibrium_with": ["the phases into which the crystal would decompose, in its place", "solid Na₂Te from the Materials Project", "solid NaTe₃ from the Materials Project"], "adds_to_formation_energy_eV": 2.04}, "unpaired_electrons": {"+2": 0, "+1": 1, "0": 0}, "capture_of_a_carrier": {"charge_before": 1, "captures": "hole", "zero_phonon_line_eV": 1.55, "relaxation_energy_eV": 0.69, "mean_phonon_energy_meV": 16, "huang_rhys_factor": 43.2, "classical_barrier_to_nonradiative_capture_eV": 0.27, "emission_peak_if_radiative_eV": 0.86, "emission_width_at_300_K_eV": 0.45}}, "structure": {"cell": {"a": 8.786, "c": 12.303}, "sites": [["Na", "2c", 0, 0, 0.251], ["Na", "6g", 0.0241, 0.3498, 0.0891], ["Na", "6g", 0.0538, 0.682, 0.4078], ["Mg", "2d", "1/3", "2/3", 0.7422], ["Te", "1a", 0, 0, 0], ["Te", "2d", "1/3", "2/3", 0.9715], ["Te", "6g", 0.0465, 0.6938, 0.6629]], "relaxed_in": "r²SCAN+rVV10", "starting_structure": "a calculated one from the Alexandria database"}, "ground_state": {"method": "r²SCAN+rVV10", "program": "our DFT code", "energy_above_hull_meV_per_atom": 7, "magnetic_order": "none"}, "notes_on_the_results": {"notes": ["Charges from +2 to 0 were calculated, in a supercell of 75 atoms whose images lie 15.1 Å apart. There, at one mean-value k-point, away from Γ, VASP relaxed eight defect structures with PBEsol, and then, with r²SCAN+rVV10, the best at each charge that the defect held. A relaxation stops, often at its first step in the second functional, once it is predicted to gain under 4 meV more in the first or 8 meV in the second, and that gain is counted. One that runs out of steps may have up to 50 meV left. The size correction (after Kumagai and Oba) uses a static permittivity of 6.5 to 6.7 by axis. Of three sites it is on the one that is lowest at a charge of +2, by 0.25 and 0.34 eV in PBEsol. Its other charges were started only there, and on another site its levels may differ.", "Aligned by the mean electrostatic potential, HSE06's valence-band top lies 0.27 eV below r²SCAN+rVV10's, and its conduction-band bottom 0.04 eV above r²SCAN+rVV10's, whose gap is 2.72 eV with the supercell's settings. These values leave out spin–orbit coupling, which narrows the ground state's gap by 0.23 eV. Unless it is said below, a deep level stays put while those edges move, so its depth changes by that edge's shift.", "At a charge of +2, its 8 nearest Na (at first 3.09 to 3.17 Å away) move by 0.5 to 0.7 Å outwards. At a charge of +1, with one unpaired electron, its 8 nearest Na (at first 3.09 to 3.17 Å away) move by 0.1 to 0.3 Å outwards. At a charge of 0, its 8 nearest Na (at first 3.09 to 3.17 Å away) move by under 0.05 Å on average.", "These energies put the crystal 7 meV per atom above its competing phases of other formulas, which is within the functional's error, so it is taken as level with them, which narrows the chemical potentials' range or fixes them.", "At a charge of +1 the defect can capture a hole from the valence-band top, which frees 1.55 eV. The atoms then move, by 6.2 amu^½ Å in mass-weighted distance, and give 0.69 eV to phonons, so the emission peaks at 0.86 eV. Of that relaxation, 0.14 eV is the correction for the cell's size, mostly for the ions' polarisation beyond it. The motion and its forces are only those within the cell. By the forces that set off that motion, the phonons' mean energy is 16 meV, and so the Huang–Rhys factor is 43. That makes the band 0.25 eV wide at half its height in the cold, and 0.45 eV at 300 K. The two states' parabolas cross 0.27 eV up, which is the classical barrier to capture without light. Any error in HSE06's gap passes into these energies. Stiff modes rule the phonons' mean energy, so the Huang–Rhys factor is a lower bound. The hole is taken from its band's edge, though by this method it first traps itself in this crystal, by 0.22 eV, which would lower the zero-phonon line by as much. In our tests in GaN, this method's emission peaks were 0.15 to 0.9 eV too low.", "No run was made at a negative charge, since the search stops where PBEsol shows no level of the defect's own for more electrons, so such a state isn't ruled out.", "With the Fermi level less than 0.84 eV above the valence-band top its energy is below zero, so it would form until it had pushed the Fermi level back.", "HSE06 often makes so wide a gap too narrow, by a few tenths of an eV or, in the widest, by over 2 eV, so levels may lie further from one edge or both than is given, and one just inside the true gap may be missed. The edges' error also passes into the formation energies of charged states, and of those with a shallow or localised carrier.", "The remaining notes are on the crystal's structure and ground state.", "The ground state's band edges weren't searched for again with spin–orbit coupling, so its gap with that may be too wide."]}, "run_times": {"this_property": ["Our DFT code, r²SCAN single point (25 atoms, 18 k-points): 22 s on 4 vCPUs (Intel Xeon).", "Our DFT code, r²SCAN single point (25 atoms, 48 k-points): 14 s on 16 vCPUs (Intel Xeon).", "Our DFT code, r²SCAN single point with band energies, 3 runs (25 atoms): from 15 s (24 k-points, bands at 4 k-points) to 28 s (18 k-points, bands at 37 k-points) on 16 vCPUs (Intel Xeon), summing to 67 s.", "Our DFT code, HSE06 single point with band energies (25 atoms, 18 k-points, bands at 2 k-points): 3.5 min on 32 vCPUs (Intel Xeon).", "Our DFT code, r²SCAN DFPT Γ-point phonons, permittivity and Born charges with their ground state (25 atoms, 18 k-points, further k-points of its own for the field's response): 3.1 min on 16 vCPUs (Intel Xeon).", "pydefect, finite-size charge corrections, 10 runs: 2 to 3 s each on 4 vCPUs (Intel Xeon), summing to 22 s.", "Its runs, timed or not, include those on the perfect crystal, and any on an element, but not those behind its hull of competing phases."]}}